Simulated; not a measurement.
{"material": "amorphous Zn₆₅Ga₂₀Ge₁₅ oxide", "nominal_atomic_percent": {"Ga": 8.89, "Ge": 6.67, "O": 55.56, "Zn": 28.89}, "how_its_cells_were_made": "The learned potential PET-MAD-S 1.6 cooled 6 melts of about 99 atoms (starting temperature 2800 to 3300 K) at 63 to 72 K/ps, with its pressure corrected to DFT's, to 45% of their starting temperature, and then to 300 K in a few ps. VASP, in r²SCAN+rVV10 without spin, then relaxed each glass's atoms and volume at 0 K. Springs kept the hot anions from pairing. So fast a quench leaves more disorder than a real glass has, and the composition may really crystallise or unmix.", "cell": "Number 2 of 6. One cell's values scatter about the glass's.", "atoms_in_the_cell": {"Ga": 10, "Ge": 6, "O": 56, "Zn": 29}, "structure": {"method": "A learned potential's quench, last relaxed in r²SCAN+rVV10 by our DFT code.", "cubic_cell_side_angstrom": 10.685, "positions_angstrom": {"Ga": [[6.45, 9.16, 9.66], [2.34, 1.26, 7.55], [1.07, 3.97, 7.49], [10.01, 6.76, 1.24], [10.45, 0.9, 0.55], [5.84, 1.56, 8.52], [5.35, 10.31, 1.65], [6.69, 9.09, 4.51], [9.14, 4.84, 6.86], [2.31, 8.87, 8.98]], "Ge": [[4.94, 2.31, 3.27], [8.11, 4.41, 2.27], [1.85, 3.14, 10.51], [3.99, 8.25, 3.54], [10.14, 0.31, 5.81], [5.81, 5.94, 9.27]], "O": [[5.17, 5.73, 7.67], [1.66, 7.3, 5.72], [0.57, 8.51, 8.51], [7.1, 5.79, 2.56], [2.4, 0.04, 9.02], [9.77, 5.17, 2.27], [3.89, 9.68, 0.87], [6.04, 10.25, 5.76], [7.92, 8.8, 8.62], [0.06, 4.48, 5.93], [1.22, 0.01, 1.24], [0.44, 7.75, 2.29], [4.73, 3.8, 2.42], [4.7, 5.23, 10.44], [9.2, 9.71, 6.6], [0.26, 2.69, 0.48], [10.23, 5.95, 10.27], [6.79, 10.12, 0.51], [1.77, 4.78, 3.62], [9.72, 7.07, 4.68], [5.56, 2.48, 4.93], [5.65, 10.33, 8.46], [8.23, 9.06, 3.47], [8.06, 3.54, 0.74], [0.45, 10.21, 4.58], [3.87, 6.87, 2.48], [5.5, 9.1, 3.07], [3.52, 8.1, 7.88], [1.8, 5.58, 8.04], [8.02, 3.15, 3.45], [5.97, 2.18, 10.2], [8.81, 7.97, 0.57], [7.03, 7.46, 5.39], [4.27, 8.07, 5.24], [8.93, 1.32, 5.09], [3.21, 2.27, 0.48], [8.97, 0.73, 1.66], [1.77, 2.77, 8.8], [4.39, 2.0, 7.46], [7.49, 1.64, 7.56], [0.3, 1.12, 7.1], [2.58, 9.28, 3.36], [7.51, 5.55, 9.32], [0.6, 2.23, 3.27], [3.55, 1.34, 3.72], [1.94, 4.72, 0.54], [9.6, 0.57, 9.65], [4.27, 5.18, 5.33], [2.24, 2.91, 6.35], [7.58, 4.5, 6.06], [2.36, 7.74, 10.53], [9.42, 6.54, 7.53], [9.82, 3.75, 8.28], [5.96, 1.25, 2.28], [2.98, 10.62, 6.31], [5.6, 7.58, 10.0]], "Zn": [[1.82, 0.65, 3.09], [9.38, 1.78, 3.25], [9.04, 4.38, 10.0], [4.18, 3.6, 6.37], [8.34, 9.5, 1.57], [4.85, 3.46, 0.44], [0.68, 6.07, 4.53], [7.37, 1.65, 0.77], [9.36, 1.87, 8.25], [10.23, 8.7, 3.7], [4.49, 0.9, 5.55], [2.94, 0.43, 0.11], [1.25, 3.22, 4.75], [1.87, 8.79, 1.48], [0.62, 7.01, 7.3], [3.41, 6.57, 6.63], [1.49, 6.09, 9.9], [7.48, 2.68, 5.42], [2.09, 9.15, 5.39], [4.56, 9.37, 6.98], [8.74, 7.11, 9.39], [8.08, 6.82, 3.74], [7.39, 10.38, 7.19], [9.77, 9.61, 8.73], [4.09, 7.02, 0.53], [3.69, 5.14, 3.43], [8.75, 7.82, 6.28], [0.72, 4.02, 2.13], [6.1, 5.78, 5.93]]}}, "density": {"method": "The volume that VASP's r²SCAN+rVV10 gave after the learned potential's quench.", "known_error": "It was 4% from the measured density (root mean square) in 45 oxide glasses and dense films.", "g_per_cm3": 5.34}, "thermal_conductivity": {"method": "Calculated by the harmonic theory of Allen and Feldman, in r²SCAN+rVV10 without spin, by our plane-wave PAW DFT code. That relaxed the cell's atoms again at its volume, to 0.003 eV/Å, and found its force constants by perturbation theory, at 500 eV and Γ. They were interpolated to 4×4×4 wavevectors, with the long-ranged forces of the Born charges. A mode's diffusivity sums its couplings to the others by the heat flux, and we gave that sum's delta function a Gaussian's standard deviation of 0.94 meV, which is four spacings of the lower half of the modes. The modes have Bose–Einstein statistics, and the structure is frozen at every temperature. Anharmonicity, the long free paths of sound waves, any electrons' heat and a film's interfaces are left out.", "known_error": "It usually reads low, and it failed its check on films. For about 55 bulk oxide glasses at room temperature, it gave a median 0.8 of the measured value, and 0.65 to 1.1 for eight in ten. About a quarter of those were measured as diffusivities, which we multiplied by our own heat capacities. For 19 oxide and nitride films the median was 0.8 too, but that range was 0.5 to 1.6, and it predicted the changes between one laboratory's films no better than assuming none. In–Zn and In–Ga–Zn oxides read 0.45 to 0.75, and no oxide of Hf or Zr could be checked. Other temperatures are nearly unchecked, and the cold values can be much lower still, as Si₃N₄'s was at 100 K.", "at_300_k_w_per_m_k": 0.761, "along_x_y_and_z_at_300_k_w_per_m_k": [0.723, 0.773, 0.787], "by_temperature_w_per_m_k": {"100 K": 0.466, "150 K": 0.592, "200 K": 0.671, "250 K": 0.724, "300 K": 0.761, "400 K": 0.806, "500 K": 0.83, "600 K": 0.845}}, "dielectric_response": {"method": "Perturbation theory in r²SCAN+rVV10 by our DFT code, on a shifted 2×2×2 mesh, with the ions' part from the harmonic modes at Γ. One soft mode can dominate that part in a cell.", "known_error": "These weren't themselves checked against measurements. In 356 oxide cells both constants were a median 2% above those of a method in VASP, whose static constant erred by about 25% against measured oxides. That one was 1.6 to 1.8 times too high for five of nine films with much La or Zr, and only 0.4 to 0.6 of the four highest measured constants, those of Nb₂O₅, SrTa₂O₆, LaLuO₃ and a bismuth borate.", "electronic_dielectric_constant": 3.78, "static_dielectric_constant": 11.5, "mean_born_charges_e": {"Ga": 2.86, "Ge": 3.17, "O": -1.96, "Zn": 2.14}}, "run_times": ["r²SCAN+rVV10 relaxation, perturbation theory with a field and Allen–Feldman sums in our DFT code (101 atoms): 575 s on 16 vCPUs (AMD EPYC)."]}